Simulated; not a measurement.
{"formula": "CsCdMoF6", "space_group": "Imma", "property": "effective masses", "method": {"name": "r²SCAN+U without spin–orbit coupling or phonons, as the bare bands' conductivity masses, averaged over each edge's carriers at 300 K", "program": "The DFT code and BoltzTraP2 26.3.1"}, "notes": ["A carrier's mass is the harmonic mean over directions.", "The distance to the next band is the least at one k-point, among the states within 0.1 eV of the edge.", "The moments are held in their order, which a real crystal may have lost at 300 K. Another order, even of nearly the same energy, can halve or double a heavy mass.", "Values are capped at 50 mₑ. A heavier mass is only rough, and the interpolation's noise can make it far too light.", "These masses can depend strongly on the U, and with the same U two codes differed by a quarter in one of our tests. Real carriers in such a crystal may hop as small polarons, which are left out.", "Coordinates of k are in the reciprocal axes of the conventional cell.", "The remaining notes are on the crystal's structure and ground state.", "The gap in r²SCAN+U may be too narrow, but a U on Mo or W can also open a gap in a crystal that is really a metal.", "r²SCAN+U can choose the wrong magnetic order, or give one to a crystal that really has none."], "caution": "Some of these results are doubtful; see the notes after them.", "structure": {"cell": {"a": 7.802, "b": 7.828, "c": 11.139}, "sites": [["Cs", "4e", 0, 0.25, 0.6156], ["Cd", "4c", 0.25, 0.25, 0.25], ["Mo", "4a", 0, 0, 0], ["F", "4e", 0, 0.25, 0.3366], ["F", "4e", 0, 0.25, 0.9381], ["F", "16j", 0.1918, 0.0355, 0.1234]], "relaxed_in": "r²SCAN+U (U = 2.7 eV on Mo)", "starting_structure": "a calculated one from the Alexandria database"}, "values": {"electron_mass_mₑ": 0.6, "electron_masses_by_direction_mₑ": {"along a": 0.55, "along c": 0.6, "along b": 0.68}, "electron_density_of_states_mass_mₑ": 0.6, "effective_density_of_conduction_states_at_300_K_per_cm3": 1.2e+19, "conduction_bottom_at": "Γ", "distance_to_the_next_conduction_band_of_its_spin_eV": 1.11, "hole_mass_mₑ": "over 50", "hole_masses_by_direction_mₑ": {"along c": 42, "along b": "over 50", "along a": "over 50"}, "hole_density_of_states_mass_mₑ": 21, "effective_density_of_valence_states_at_300_K_per_cm3": 2.4e+21, "valence_top_at": "zone-boundary point k = (0, 0.5, 0.5)", "distance_to_the_next_valence_band_of_its_spin_eV": 0.2}, "ground_state": {"method": "r²SCAN+U", "program": "dft", "energy_above_hull_meV_per_atom": 18, "magnetic_order": "antiferromagnetic"}, "notes_on_the_results": {"notes": ["The valence band comes within 0.02 eV of its top at Γ too.", "Holes, whose edge lies at the zone-boundary point k = (0, 0.5, 0.5): 41.7 mₑ along c, 72 along b and 82 along a, with a harmonic mean of 60. Their band comes within 0.02 eV of that edge at Γ, where the gap counts as direct. Their density-of-states mass, with all bands and valleys, is 20.6 mₑ. At the edge's own wavevector, the next band of its spin lies 0.21 eV lower. Among the states within 0.1 eV of the edge, that vertical distance falls to about 0.20 eV."], "on_the_method": {"known_error": "We have no test on magnets or on bands as narrow as its holes', whose masses depend strongly on the functional and the U, and whose real carriers often hop as small polarons."}}, "run_times": {"this_property": ["r²SCAN+U single point with band energies, 5 runs (18 atoms, 5×5×5 k-mesh, spin-polarised): from 25 s (bands at 56 k-points) to 82 s (bands at 320 k-points) on 16 vCPUs (Intel Xeon), summing to 4.8 min.", "BoltzTraP2, band interpolation and Boltzmann transport (18 atoms, 8 bands, 261 irreducible k-points): 9 s on 4 vCPUs (Intel Xeon).", "Together these used 77 vCPU-minutes."]}}